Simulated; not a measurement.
{"formula": "TiZn2", "space_group": "P6_3/mmc", "property": "a calculation that gave no result", "of": {"calculation": "magnetocrystalline anisotropy", "settings": {"functional": "r2SCAN", "self-consistent": false}}, "method": {"name": "magnetocrystalline anisotropy, for the crystal as relaxed in r²SCAN", "program": "dft"}, "notes": ["The remaining notes are on the crystal's structure and ground state.", "r²SCAN can give a metal moments that are too large, or that the real one lacks, and can choose the wrong order."], "structure": {"cell": {"a": 5.021, "c": 8.109}, "sites": [["Ti", "4f", "1/3", "2/3", 0.0653], ["Zn", "2a", 0, 0, 0], ["Zn", "6h", 0.8287, 0.6574, 0.25]], "relaxed_in": "r²SCAN", "starting_structure": "a measured one from the Crystallography Open Database"}, "ground_state": {"method": "r²SCAN", "program": "dft", "energy_above_hull_meV_per_atom": 0, "magnetic_order": "ferromagnetic"}, "notes_on_the_results": {"notes": ["The anisotropy is not settled, since the spins' response to spin–orbit coupling could not be solved."]}, "run_times": {"this_calculation": ["r²SCAN single point with force-theorem magnetic anisotropy (12 atoms, 320 k-points, spin-polarised): 20 s on 16 vCPUs (AMD EPYC).", "pymatgen, Ewald sums of magnetic dipoles: 1 s on 4 vCPUs (AMD EPYC).", "r²SCAN single point with force-theorem magnetic anisotropy, stopped by an error (12 atoms, 320 k-points, 2,560-point k-mesh for the non-self-consistent bands, spin-polarised): 34 s on 16 vCPUs (AMD EPYC).", "Together these used 14 vCPU-minutes."]}}